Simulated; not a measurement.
{"material": "amorphous Y₀.₉Nb₀.₁O₁.₆ on GaN", "family": "amorphous insulators on GaN and silicon carbide", "design": {"channel": "GaN", "host": "Y", "guest": "Nb", "share": 0.1, "nitrogen": 0}, "what": "one periodic stack of partly crystallised Y₀.₉Nb₀.₁O₁.₆ and GaN(0001), with two interfaces", "formula": "Ga120Nb4Y36H18N120O73", "method": "Quenched from the melt with the learned potential PET-MAD, and partly relaxed in r²SCAN with the channel's inner planes held. The barriers use this stack's line-up, HSE06 edges for the channel, and dielectric-dependent PBE0 edges for the vibrating glass. The channel is two mirrored halves, whose backs are capped with hydrogen and face each other across a gap.", "check_against_measurements": {"summary": "Barriers for holes were compared with 18 photoemission values from three groups, mostly of simple oxides on GaN. A change of insulator within one group's values was 0.63 eV off, against 1.03 eV for predicting no change, but among the metal oxides alone it was hardly better than predicting no change. Barriers for electrons failed the same check (1.6 eV off, no better than no change), and oxynitrides, the interface's own dipole and the other properties are unchecked.", "properties": {"barrier for holes": {"bar": "missed, with an error in a change of 0.63 eV, where 0.5 was allowed and predicting no change gives 1.03", "least_change_taken_as_resolved": "0.65 eV"}}, "failed": {"barrier for electrons": "an error in a change of 1.63 eV, against a bar of 0.50 and 1.60 for predicting no change"}}, "known_limit": "Against 12 measured cases on GaN and SiC, ten of this method's conduction edges were within about 0.8 eV, as often high as low. MgO's was about 3 eV too low, and that of an oxide of Al and Ti 1.5 eV too high. So a change in the barrier for electrons between insulators was no better than predicting none.", "caveats": ["By our own rule, a cell is partly crystallised if its cations' strongest Bragg peak is over half a perfect crystal's. Glassy ones have 0.15 to 0.4 of it, and some lie between.", "The hybrid's gaps of these glasses can miss those of real films by about 2 eV either way. Silica's is 9.9 eV against a measured 8.9 (Afanas'ev and Stesmans, 2000), and MgO's barriers on GaN are 2.3 eV for holes and 0.1 for electrons, against a measured 1.2 and 2.8 (Supardan and colleagues, 2019)."], "quench_ps": 13.8, "partly_crystallised": true, "strongest_bragg_peak_of_the_cations": 0.547, "barriers_ev": {"electrons": 0.82, "holes": 1.724}, "r2scan_gap_at_one_k_point_ev": 2.365, "largest_force_left_ev_angstrom": 0.086, "structure_from_learned_potential": {"lattice_angstrom": [[9.567, 5.524, 0.0], [-9.567, 5.524, 0.0], [0.0, 0.0, 45.737]], "sites_fractional": [["Ga", 0.9938, 0.4954, 0.6137], ["Ga", 0.1638, 0.8292, 0.6113], ["Ga", 0.9918, 0.9915, 0.6139], ["Ga", 0.1608, 0.3274, 0.6147], ["Ga", 0.3277, 0.6547, 0.6156], ["Ga", 0.3247, 0.1658, 0.6121], ["Ga", 0.5014, 0.5001, 0.6137], ["Ga", 0.6617, 0.8359, 0.6113], ["Ga", 0.4887, 0.992, 0.6157], ["Ga", 0.6536, 0.3231, 0.6133], ["Ga", 0.8266, 0.6629, 0.6139], ["Ga", 0.8378, 0.1663, 0.6129], ["N", 0.1635, 0.6595, 0.5997], ["N", 0.3307, 0.0002, 0.5993], ["N", 0.1558, 0.1607, 0.5991], ["N", 0.3301, 0.4922, 0.6002], ["N", 0.4885, 0.8273, 0.6], ["N", 0.4941, 0.3317, 0.5987], ["N", 0.6648, 0.6681, 0.5992], ["N", 0.8313, 0.9979, 0.5984], ["N", 0.6616, 0.1582, 0.6012], ["N", 0.824, 0.494, 0.6004], ["N", 0.9939, 0.8262, 0.5991], ["N", 0.0, 0.3337, 0.599], ["Ga", 0.1668, 0.6651, 0.557], ["Ga", 0.3338, 0.0005, 0.5567], ["Ga", 0.1648, 0.1662, 0.5568], ["Ga", 0.3328, 0.499, 0.5573], ["Ga", 0.4975, 0.8326, 0.5571], ["Ga", 0.4994, 0.3336, 0.5564], ["Ga", 0.6667, 0.6666, 0.5566], ["Ga", 0.8338, 0.0001, 0.5563], ["Ga", 0.6659, 0.165, 0.5575], ["Ga", 0.8323, 0.4994, 0.5572], ["Ga", 0.9989, 0.8327, 0.5566], ["Ga", 0.0007, 0.3337, 0.5567], ["N", 0.0, 0.5, 0.5427], ["N", 0.1667, 0.8333, 0.5427], ["N", 0.0, 0.0, 0.5427], ["N", 0.1667, 0.3333, 0.5427], ["N", 0.3333, 0.6667, 0.5427], ["N", 0.3333, 0.1667, 0.5427], ["N", 0.5, 0.5, 0.5427], ["N", 0.6667, 0.8333, 0.5427], ["N", 0.5, 0.0, 0.5427], ["N", 0.6667, 0.3333, 0.5427], ["N", 0.8333, 0.6667, 0.5427], ["N", 0.8333, 0.1667, 0.5427], ["Ga", 0.0, 0.5, 0.4999], ["Ga", 0.1667, 0.8333, 0.4999], ["Ga", 0.0, 0.0, 0.4999], ["Ga", 0.1667, 0.3333, 0.4999], ["Ga", 0.3333, 0.6667, 0.4999], ["Ga", 0.3333, 0.1667, 0.4999], ["Ga", 0.5, 0.5, 0.4999], ["Ga", 0.6667, 0.8333, 0.4999], ["Ga", 0.5, 0.0, 0.4999], ["Ga", 0.6667, 0.3333, 0.4999], ["Ga", 0.8333, 0.6667, 0.4999], ["Ga", 0.8333, 0.1667, 0.4999], ["N", 0.1667, 0.6667, 0.4859], ["N", 0.3333, 1.0, 0.4859], ["N", 0.1667, 0.1667, 0.4859], ["N", 0.3333, 0.5, 0.4859], ["N", 0.5, 0.8333, 0.4859], ["N", 0.5, 0.3333, 0.4859], ["N", 0.6667, 0.6667, 0.4859], ["N", 0.8333, 1.0, 0.4859], ["N", 0.6667, 0.1667, 0.4859], ["N", 0.8333, 0.5, 0.4859], ["N", 0.0, 0.8333, 0.4859], ["N", 1.0, 0.3333, 0.4859], ["Ga", 0.1667, 0.6667, 0.4431], ["Ga", 0.3333, 1.0, 0.4431], ["Ga", 0.1667, 0.1667, 0.4431], ["Ga", 0.3333, 0.5, 0.4431], ["Ga", 0.5, 0.8333, 0.4431], ["Ga", 0.5, 0.3333, 0.4431], ["Ga", 0.6667, 0.6667, 0.4431], ["Ga", 0.8333, 1.0, 0.4431], ["Ga", 0.6667, 0.1667, 0.4431], ["Ga", 0.8333, 0.5, 0.4431], ["Ga", 0.0, 0.8333, 0.4431], ["Ga", 1.0, 0.3333, 0.4431], ["N", 0.0, 0.5, 0.4291], ["N", 0.1667, 0.8333, 0.4291], ["N", 0.0, 0.0, 0.4291], ["N", 0.1667, 0.3333, 0.4291], ["N", 0.3333, 0.6667, 0.4291], ["N", 0.3333, 0.1667, 0.4291], ["N", 0.5, 0.5, 0.4291], ["N", 0.6667, 0.8333, 0.4291], ["N", 0.5, 0.0, 0.4291], ["N", 0.6667, 0.3333, 0.4291], ["N", 0.8333, 0.6667, 0.4291], ["N", 0.8333, 0.1667, 0.4291], ["Ga", 0.0, 0.5, 0.3863], ["Ga", 0.1667, 0.8333, 0.3863], ["Ga", 0.0, 0.0, 0.3863], ["Ga", 0.1667, 0.3333, 0.3863], ["Ga", 0.3333, 0.6667, 0.3863], ["Ga", 0.3333, 0.1667, 0.3863], ["Ga", 0.5, 0.5, 0.3863], ["Ga", 0.6667, 0.8333, 0.3863], ["Ga", 0.5, 0.0, 0.3863], ["Ga", 0.6667, 0.3333, 0.3863], ["Ga", 0.8333, 0.6667, 0.3863], ["Ga", 0.8333, 0.1667, 0.3863], ["N", 0.1667, 0.6667, 0.3723], ["N", 0.3333, 1.0, 0.3723], ["N", 0.1667, 0.1667, 0.3723], ["N", 0.3333, 0.5, 0.3723], ["N", 0.5, 0.8333, 0.3723], ["N", 0.5, 0.3333, 0.3723], ["N", 0.6667, 0.6667, 0.3723], ["N", 0.8333, 1.0, 0.3723], ["N", 0.6667, 0.1667, 0.3723], ["N", 0.8333, 0.5, 0.3723], ["N", 0.0, 0.8333, 0.3723], ["N", 1.0, 0.3333, 0.3723], ["H", 0.3333, 1.0, 0.35], ["H", 0.1667, 0.1667, 0.35], ["H", 0.3333, 0.5, 0.35], ["H", 0.5, 0.8333, 0.35], ["H", 0.6667, 0.6667, 0.35], ["H", 0.6667, 0.1667, 0.35], ["H", 0.8333, 0.5, 0.35], ["H", 0.0, 0.8333, 0.35], ["H", 1.0, 0.3333, 0.35], ["Ga", 0.0048, 0.5086, 0.0017], ["Ga", 0.1709, 0.8436, 0.9984], ["Ga", 0.0057, 0.0131, 0.9994], ["Ga", 0.1731, 0.3411, 0.0012], ["Ga", 0.3399, 0.6733, 0.001], ["Ga", 0.3417, 0.1741, 0.0004], ["Ga", 0.5081, 0.5074, 0.9974], ["Ga", 0.6722, 0.8388, 0.0], ["Ga", 0.5086, 0.0057, 0.9984], ["Ga", 0.672, 0.3418, 0.9987], ["Ga", 0.8382, 0.674, 0.0017], ["Ga", 0.8403, 0.1799, 0.0029], ["N", 0.1721, 0.6767, 0.0135], ["N", 0.3398, 0.0046, 0.013], ["N", 0.1736, 0.1752, 0.014], ["N", 0.3402, 0.5056, 0.0134], ["N", 0.5057, 0.8398, 0.0142], ["N", 0.5062, 0.3422, 0.0138], ["N", 0.6702, 0.6725, 0.0144], ["N", 0.838, 0.0093, 0.0139], ["N", 0.6705, 0.1748, 0.0142], ["N", 0.838, 0.5056, 0.0145], ["N", 0.0065, 0.845, 0.0137], ["N", 0.0092, 0.3437, 0.0154], ["Ga", 0.1677, 0.6687, 0.0565], ["Ga", 0.3343, 0.0002, 0.056], ["Ga", 0.1676, 0.1673, 0.0567], ["Ga", 0.3352, 0.5006, 0.0564], ["Ga", 0.5012, 0.8348, 0.0566], ["Ga", 0.5014, 0.3352, 0.0562], ["Ga", 0.6663, 0.6668, 0.0566], ["Ga", 0.8339, 0.0005, 0.0567], ["Ga", 0.6661, 0.1675, 0.0566], ["Ga", 0.8331, 0.4998, 0.0569], ["Ga", 0.0014, 0.8351, 0.0564], ["Ga", 0.0016, 0.3348, 0.0576], ["N", 0.0, 0.5, 0.0708], ["N", 0.1667, 0.8333, 0.0708], ["N", 0.0, 0.0, 0.0708], ["N", 0.1667, 0.3333, 0.0708], ["N", 0.3333, 0.6667, 0.0708], ["N", 0.3333, 0.1667, 0.0708], ["N", 0.5, 0.5, 0.0708], ["N", 0.6667, 0.8333, 0.0708], ["N", 0.5, 0.0, 0.0708], ["N", 0.6667, 0.3333, 0.0708], ["N", 0.8333, 0.6667, 0.0708], ["N", 0.8333, 0.1667, 0.0708], ["Ga", 0.0, 0.5, 0.1136], ["Ga", 0.1667, 0.8333, 0.1136], ["Ga", 0.0, 0.0, 0.1136], ["Ga", 0.1667, 0.3333, 0.1136], ["Ga", 0.3333, 0.6667, 0.1136], ["Ga", 0.3333, 0.1667, 0.1136], ["Ga", 0.5, 0.5, 0.1136], ["Ga", 0.6667, 0.8333, 0.1136], ["Ga", 0.5, 0.0, 0.1136], ["Ga", 0.6667, 0.3333, 0.1136], ["Ga", 0.8333, 0.6667, 0.1136], ["Ga", 0.8333, 0.1667, 0.1136], ["N", 0.1667, 0.6667, 0.1276], ["N", 0.3333, 1.0, 0.1276], ["N", 0.1667, 0.1667, 0.1276], ["N", 0.3333, 0.5, 0.1276], ["N", 0.5, 0.8333, 0.1276], ["N", 0.5, 0.3333, 0.1276], ["N", 0.6667, 0.6667, 0.1276], ["N", 0.8333, 1.0, 0.1276], ["N", 0.6667, 0.1667, 0.1276], ["N", 0.8333, 0.5, 0.1276], ["N", 0.0, 0.8333, 0.1276], ["N", 1.0, 0.3333, 0.1276], ["Ga", 0.1667, 0.6667, 0.1704], ["Ga", 0.3333, 1.0, 0.1704], ["Ga", 0.1667, 0.1667, 0.1704], ["Ga", 0.3333, 0.5, 0.1704], ["Ga", 0.5, 0.8333, 0.1704], ["Ga", 0.5, 0.3333, 0.1704], ["Ga", 0.6667, 0.6667, 0.1704], ["Ga", 0.8333, 1.0, 0.1704], ["Ga", 0.6667, 0.1667, 0.1704], ["Ga", 0.8333, 0.5, 0.1704], ["Ga", 0.0, 0.8333, 0.1704], ["Ga", 1.0, 0.3333, 0.1704], ["N", 0.0, 0.5, 0.1843], ["N", 0.1667, 0.8333, 0.1843], ["N", 0.0, 0.0, 0.1843], ["N", 0.1667, 0.3333, 0.1843], ["N", 0.3333, 0.6667, 0.1843], ["N", 0.3333, 0.1667, 0.1843], ["N", 0.5, 0.5, 0.1843], ["N", 0.6667, 0.8333, 0.1843], ["N", 0.5, 0.0, 0.1843], ["N", 0.6667, 0.3333, 0.1843], ["N", 0.8333, 0.6667, 0.1843], ["N", 0.8333, 0.1667, 0.1843], ["Ga", 0.0, 0.5, 0.2271], ["Ga", 0.1667, 0.8333, 0.2271], ["Ga", 0.0, 0.0, 0.2271], ["Ga", 0.1667, 0.3333, 0.2271], ["Ga", 0.3333, 0.6667, 0.2271], ["Ga", 0.3333, 0.1667, 0.2271], ["Ga", 0.5, 0.5, 0.2271], ["Ga", 0.6667, 0.8333, 0.2271], ["Ga", 0.5, 0.0, 0.2271], ["Ga", 0.6667, 0.3333, 0.2271], ["Ga", 0.8333, 0.6667, 0.2271], ["Ga", 0.8333, 0.1667, 0.2271], ["N", 0.1667, 0.6667, 0.2411], ["N", 0.3333, 1.0, 0.2411], ["N", 0.1667, 0.1667, 0.2411], ["N", 0.3333, 0.5, 0.2411], ["N", 0.5, 0.8333, 0.2411], ["N", 0.5, 0.3333, 0.2411], ["N", 0.6667, 0.6667, 0.2411], ["N", 0.8333, 1.0, 0.2411], ["N", 0.6667, 0.1667, 0.2411], ["N", 0.8333, 0.5, 0.2411], ["N", 0.0, 0.8333, 0.2411], ["N", 1.0, 0.3333, 0.2411], ["H", 0.3333, 1.0, 0.2634], ["H", 0.1667, 0.1667, 0.2634], ["H", 0.3333, 0.5, 0.2634], ["H", 0.5, 0.8333, 0.2634], ["H", 0.6667, 0.6667, 0.2634], ["H", 0.6667, 0.1667, 0.2634], ["H", 0.8333, 0.5, 0.2634], ["H", 0.0, 0.8333, 0.2634], ["H", 1.0, 0.3333, 0.2634], ["O", 0.6154, 0.8596, 0.8385], ["O", 0.3702, 0.1443, 0.7909], ["Y", 0.347, 0.3282, 0.807], ["Y", 0.6844, 0.0443, 0.6759], ["O", 0.488, 0.0829, 0.7292], ["Y", 0.0154, 0.6248, 0.7477], ["O", 0.5253, 0.5283, 0.9573], ["O", 0.5701, 0.5858, 0.8961], ["O", 0.8397, 0.8013, 0.7167], ["O", 0.1817, 0.8479, 0.7649], ["O", 0.5127, 0.5917, 0.7164], ["Y", 0.6651, 0.7204, 0.679], ["O", 0.3682, 0.74, 0.8988], ["O", 0.967, 0.4744, 0.6537], ["O", 0.7778, 0.0877, 0.7584], ["O", 0.1601, 0.3415, 0.9582], ["O", 0.6156, 0.303, 0.6534], ["O", 0.5287, 0.5297, 0.6538], ["O", 0.5396, 0.0214, 0.9585], ["Y", 0.5427, 0.6804, 0.8109], ["O", 0.0535, 0.3659, 0.8548], ["O", 0.0951, 0.5032, 0.9088], ["O", 0.6711, 0.3537, 0.9587], ["O", 0.9481, 0.3972, 0.7411], ["O", 0.3936, 0.9913, 0.8426], ["Y", 0.4404, 0.1549, 0.6813], ["O", 0.0648, 0.0183, 0.8969], ["Y", 0.7248, 0.4973, 0.8115], ["Y", 0.0437, 0.1714, 0.8674], ["Y", 0.5305, 0.9319, 0.8717], ["O", 0.5352, 0.3179, 0.8351], ["O", 0.3411, 0.2553, 0.7086], ["O", 0.8775, 0.4633, 0.8375], ["Y", 0.5208, 0.9088, 0.7484], ["Y", 0.7217, 0.272, 0.7421], ["O", 0.9865, 0.9645, 0.654], ["O", 0.4158, 0.7287, 0.7816], ["O", 0.9593, 0.1224, 0.7136], ["Y", 0.9434, 0.8579, 0.8023], ["Y", 0.2087, 0.1894, 0.9308], ["O", 0.6804, 0.1494, 0.8411], ["O", 0.017, 0.0395, 0.9591], ["Y", 0.7568, 0.7813, 0.8723], ["Y", 0.2798, 0.0535, 0.745], ["O", 0.1847, 0.4152, 0.7152], ["Y", 0.354, 0.4405, 0.6825], ["Nb", 0.0303, 0.4593, 0.8209], ["O", 0.6599, 0.8633, 0.6509], ["O", 0.2015, 0.6253, 0.8379], ["Y", 0.7806, 0.2983, 0.8769], ["Y", 0.012, 0.8063, 0.6795], ["Y", 0.2571, 0.8011, 0.8057], ["Y", 0.5168, 0.1795, 0.9324], ["Y", 0.2079, 0.6992, 0.9344], ["Y", 0.6821, 0.6085, 0.7464], ["Y", 0.7883, 0.4599, 0.6774], ["Y", 0.0352, 0.2714, 0.7558], ["Y", 0.9847, 0.8546, 0.936], ["O", 0.6695, 0.908, 0.7133], ["Y", 0.702, 0.5343, 0.9305], ["O", 0.3459, 0.6746, 0.9607], ["Y", 0.2174, 0.0092, 0.8627], ["O", 0.1043, 0.856, 0.8279], ["O", 0.3505, 0.1782, 0.9606], ["O", 0.0986, 0.5774, 0.7872], ["O", 0.7253, 0.8278, 0.7712], ["O", 0.3075, 0.1788, 0.6515], ["O", 0.8632, 0.7127, 0.9018], ["O", 0.2439, 0.3448, 0.896], ["O", 0.8468, 0.6805, 0.9622], ["O", 0.2292, 0.1915, 0.8446], ["O", 0.7638, 0.2543, 0.6964], ["Nb", 0.8404, 0.9573, 0.7382], ["O", 0.7496, 0.693, 0.8288], ["O", 0.9072, 0.0027, 0.8355], ["O", 0.7373, 0.4708, 0.7243], ["O", 0.4718, 0.9841, 0.6585], ["O", 0.8618, 0.6484, 0.7766], ["O", 0.0035, 0.0261, 0.7644], ["O", 0.6715, 0.8809, 0.9004], ["O", 0.9523, 0.2813, 0.8015], ["O", 0.8147, 0.6571, 0.6563], ["O", 0.3231, 0.6252, 0.6561], ["O", 0.1886, 0.98, 0.7023], ["Y", 0.5158, 0.694, 0.9314], ["O", 0.8659, 0.2246, 0.9627], ["Y", 0.7648, 0.0565, 0.8096], ["Y", 0.1295, 0.1306, 0.6816], ["O", 0.9173, 0.2241, 0.9068], ["O", 0.1609, 0.8434, 0.9567], ["O", 0.1687, 0.8223, 0.6508], ["O", 0.2357, 0.3835, 0.777], ["O", 0.3505, 0.7477, 0.7239], ["Y", 0.7311, 0.0396, 0.935], ["Nb", 0.5223, 0.1509, 0.8131], ["Nb", 0.021, 0.3591, 0.9383], ["O", 0.4045, 0.5011, 0.8408], ["O", 0.6711, 0.2923, 0.7893], ["O", 0.5476, 0.5065, 0.7846], ["O", 0.6288, 0.1087, 0.9017], ["O", 0.5308, 0.0063, 0.7922], ["O", 0.8696, 0.1699, 0.6524], ["Y", 0.3378, 0.565, 0.7464], ["O", 0.6486, 0.3677, 0.897], ["Y", 0.4531, 0.3702, 0.8761], ["O", 0.0485, 0.651, 0.7012], ["Y", 0.998, 0.3453, 0.6847], ["Y", 0.277, 0.7574, 0.6808], ["Y", 0.2605, 0.5334, 0.8734], ["O", 0.3573, 0.1594, 0.8993], ["O", 0.6783, 0.8491, 0.96], ["O", 0.1565, 0.3198, 0.6563], ["O", 0.0259, 0.5106, 0.9608]]}, "structure_after_r2scan": {"lattice_angstrom": [[9.567, 5.524, 0.0], [-9.567, 5.524, 0.0], [0.0, 0.0, 45.737]], "sites_fractional": [["Ga", 0.9972, 0.4939, 0.6144], ["Ga", 0.165, 0.8316, 0.6143], ["Ga", 0.9965, 0.9959, 0.6149], ["Ga", 0.1573, 0.3242, 0.6135], ["Ga", 0.3351, 0.6575, 0.6149], ["Ga", 0.3274, 0.1691, 0.6145], ["Ga", 0.5028, 0.4982, 0.6117], ["Ga", 0.6649, 0.8356, 0.6114], ["Ga", 0.4933, 0.9984, 0.6149], ["Ga", 0.6589, 0.3272, 0.6122], ["Ga", 0.8273, 0.6631, 0.6145], ["Ga", 0.8319, 0.1622, 0.6122], ["N", 0.1668, 0.6622, 0.6013], ["N", 0.329, 0.001, 0.6005], ["N", 0.1601, 0.1613, 0.5992], ["N", 0.3296, 0.4912, 0.5997], ["N", 0.4931, 0.8307, 0.6], ["N", 0.4952, 0.3296, 0.5982], ["N", 0.6666, 0.6681, 0.5988], ["N", 0.834, 0.9974, 0.5984], ["N", 0.6628, 0.1615, 0.5995], ["N", 0.8313, 0.4975, 0.6007], ["N", 0.9962, 0.8277, 0.6004], ["N", 0.9968, 0.3315, 0.5989], ["Ga", 0.167, 0.6661, 0.5577], ["Ga", 0.333, 0.0007, 0.5574], ["Ga", 0.1659, 0.1658, 0.5569], ["Ga", 0.3325, 0.4987, 0.5569], ["Ga", 0.4984, 0.8332, 0.5571], ["Ga", 0.4988, 0.3324, 0.5563], ["Ga", 0.6673, 0.6671, 0.5564], ["Ga", 0.8344, 0.9999, 0.5564], ["Ga", 0.6659, 0.1656, 0.5569], ["Ga", 0.8335, 0.5002, 0.5573], ["Ga", 0.9994, 0.8329, 0.5574], ["Ga", 1.0, 0.3334, 0.5565], ["N", 0.0, 0.5, 0.5427], ["N", 0.1667, 0.8333, 0.5427], ["N", 0.0, 0.0, 0.5427], ["N", 0.1667, 0.3333, 0.5427], ["N", 0.3333, 0.6667, 0.5427], ["N", 0.3333, 0.1667, 0.5427], ["N", 0.5, 0.5, 0.5427], ["N", 0.6667, 0.8333, 0.5427], ["N", 0.5, 0.0, 0.5427], ["N", 0.6667, 0.3333, 0.5427], ["N", 0.8333, 0.6667, 0.5427], ["N", 0.8333, 0.1667, 0.5427], ["Ga", 0.0, 0.5, 0.4999], ["Ga", 0.1667, 0.8333, 0.4999], ["Ga", 0.0, 0.0, 0.4999], ["Ga", 0.1667, 0.3333, 0.4999], ["Ga", 0.3333, 0.6667, 0.4999], ["Ga", 0.3333, 0.1667, 0.4999], ["Ga", 0.5, 0.5, 0.4999], ["Ga", 0.6667, 0.8333, 0.4999], ["Ga", 0.5, 0.0, 0.4999], ["Ga", 0.6667, 0.3333, 0.4999], ["Ga", 0.8333, 0.6667, 0.4999], ["Ga", 0.8333, 0.1667, 0.4999], ["N", 0.1667, 0.6667, 0.4859], ["N", 0.3333, 1.0, 0.4859], ["N", 0.1667, 0.1667, 0.4859], ["N", 0.3333, 0.5, 0.4859], ["N", 0.5, 0.8333, 0.4859], ["N", 0.5, 0.3333, 0.4859], ["N", 0.6667, 0.6667, 0.4859], ["N", 0.8333, 1.0, 0.4859], ["N", 0.6667, 0.1667, 0.4859], ["N", 0.8333, 0.5, 0.4859], ["N", 0.0, 0.8333, 0.4859], ["N", 1.0, 0.3333, 0.4859], ["Ga", 0.1667, 0.6667, 0.4431], ["Ga", 0.3333, 1.0, 0.4431], ["Ga", 0.1667, 0.1667, 0.4431], ["Ga", 0.3333, 0.5, 0.4431], ["Ga", 0.5, 0.8333, 0.4431], ["Ga", 0.5, 0.3333, 0.4431], ["Ga", 0.6667, 0.6667, 0.4431], ["Ga", 0.8333, 1.0, 0.4431], ["Ga", 0.6667, 0.1667, 0.4431], ["Ga", 0.8333, 0.5, 0.4431], ["Ga", 0.0, 0.8333, 0.4431], ["Ga", 1.0, 0.3333, 0.4431], ["N", 0.0, 0.5, 0.4291], ["N", 0.1667, 0.8333, 0.4291], ["N", 0.0, 0.0, 0.4291], ["N", 0.1667, 0.3333, 0.4291], ["N", 0.3333, 0.6667, 0.4291], ["N", 0.3333, 0.1667, 0.4291], ["N", 0.5, 0.5, 0.4291], ["N", 0.6667, 0.8333, 0.4291], ["N", 0.5, 0.0, 0.4291], ["N", 0.6667, 0.3333, 0.4291], ["N", 0.8333, 0.6667, 0.4291], ["N", 0.8333, 0.1667, 0.4291], ["Ga", 0.0, 0.5, 0.3863], ["Ga", 0.1667, 0.8333, 0.3863], ["Ga", 0.0, 0.0, 0.3863], ["Ga", 0.1667, 0.3333, 0.3863], ["Ga", 0.3333, 0.6667, 0.3863], ["Ga", 0.3333, 0.1667, 0.3863], ["Ga", 0.5, 0.5, 0.3863], ["Ga", 0.6667, 0.8333, 0.3863], ["Ga", 0.5, 0.0, 0.3863], ["Ga", 0.6667, 0.3333, 0.3863], ["Ga", 0.8333, 0.6667, 0.3863], ["Ga", 0.8333, 0.1667, 0.3863], ["N", 0.1667, 0.6667, 0.3723], ["N", 0.3333, 1.0, 0.3723], ["N", 0.1667, 0.1667, 0.3723], ["N", 0.3333, 0.5, 0.3723], ["N", 0.5, 0.8333, 0.3723], ["N", 0.5, 0.3333, 0.3723], ["N", 0.6667, 0.6667, 0.3723], ["N", 0.8333, 1.0, 0.3723], ["N", 0.6667, 0.1667, 0.3723], ["N", 0.8333, 0.5, 0.3723], ["N", 0.0, 0.8333, 0.3723], ["N", 1.0, 0.3333, 0.3723], ["H", 0.3333, 1.0, 0.35], ["H", 0.1667, 0.1667, 0.35], ["H", 0.3333, 0.5, 0.35], ["H", 0.5, 0.8333, 0.35], ["H", 0.6667, 0.6667, 0.35], ["H", 0.6667, 0.1667, 0.35], ["H", 0.8333, 0.5, 0.35], ["H", 0.0, 0.8333, 0.35], ["H", 1.0, 0.3333, 0.35], ["Ga", 0.0022, 0.503, 0.0014], ["Ga", 0.1675, 0.8388, 0.9977], ["Ga", 0.0023, 0.0076, 0.9992], ["Ga", 0.1706, 0.3362, 0.0008], ["Ga", 0.3374, 0.6691, 0.0009], ["Ga", 0.3395, 0.1704, 0.0], ["Ga", 0.5052, 0.5032, 0.9978], ["Ga", 0.6699, 0.834, 0.9999], ["Ga", 0.506, 0.001, 0.9986], ["Ga", 0.6689, 0.3363, 0.9984], ["Ga", 0.8343, 0.6672, 0.0015], ["Ga", 0.8371, 0.1751, 0.0029], ["N", 0.1694, 0.6726, 0.0132], ["N", 0.3368, 0.0002, 0.0127], ["N", 0.171, 0.1704, 0.0137], ["N", 0.3372, 0.5013, 0.0134], ["N", 0.5037, 0.8353, 0.0141], ["N", 0.504, 0.338, 0.0137], ["N", 0.6682, 0.6683, 0.0145], ["N", 0.8354, 0.0049, 0.0138], ["N", 0.6678, 0.1704, 0.0142], ["N", 0.8356, 0.5001, 0.0143], ["N", 0.003, 0.8395, 0.0133], ["N", 0.007, 0.339, 0.0152], ["Ga", 0.1672, 0.6683, 0.0564], ["Ga", 0.3338, 0.9995, 0.0559], ["Ga", 0.1673, 0.167, 0.0566], ["Ga", 0.3346, 0.5, 0.0564], ["Ga", 0.5009, 0.8343, 0.0566], ["Ga", 0.5009, 0.3346, 0.0562], ["Ga", 0.6661, 0.6665, 0.0567], ["Ga", 0.8335, 0.9999, 0.0567], ["Ga", 0.6658, 0.1673, 0.0567], ["Ga", 0.8328, 0.4992, 0.0568], ["Ga", 0.0009, 0.8345, 0.0562], ["Ga", 0.0014, 0.3343, 0.0575], ["N", 0.0, 0.5, 0.0708], ["N", 0.1667, 0.8333, 0.0708], ["N", 0.0, 0.0, 0.0708], ["N", 0.1667, 0.3333, 0.0708], ["N", 0.3333, 0.6667, 0.0708], ["N", 0.3333, 0.1667, 0.0708], ["N", 0.5, 0.5, 0.0708], ["N", 0.6667, 0.8333, 0.0708], ["N", 0.5, 0.0, 0.0708], ["N", 0.6667, 0.3333, 0.0708], ["N", 0.8333, 0.6667, 0.0708], ["N", 0.8333, 0.1667, 0.0708], ["Ga", 0.0, 0.5, 0.1136], ["Ga", 0.1667, 0.8333, 0.1136], ["Ga", 0.0, 0.0, 0.1136], ["Ga", 0.1667, 0.3333, 0.1136], ["Ga", 0.3333, 0.6667, 0.1136], ["Ga", 0.3333, 0.1667, 0.1136], ["Ga", 0.5, 0.5, 0.1136], ["Ga", 0.6667, 0.8333, 0.1136], ["Ga", 0.5, 0.0, 0.1136], ["Ga", 0.6667, 0.3333, 0.1136], ["Ga", 0.8333, 0.6667, 0.1136], ["Ga", 0.8333, 0.1667, 0.1136], ["N", 0.1667, 0.6667, 0.1276], ["N", 0.3333, 1.0, 0.1276], ["N", 0.1667, 0.1667, 0.1276], ["N", 0.3333, 0.5, 0.1276], ["N", 0.5, 0.8333, 0.1276], ["N", 0.5, 0.3333, 0.1276], ["N", 0.6667, 0.6667, 0.1276], ["N", 0.8333, 1.0, 0.1276], ["N", 0.6667, 0.1667, 0.1276], ["N", 0.8333, 0.5, 0.1276], ["N", 0.0, 0.8333, 0.1276], ["N", 1.0, 0.3333, 0.1276], ["Ga", 0.1667, 0.6667, 0.1704], ["Ga", 0.3333, 1.0, 0.1704], ["Ga", 0.1667, 0.1667, 0.1704], ["Ga", 0.3333, 0.5, 0.1704], ["Ga", 0.5, 0.8333, 0.1704], ["Ga", 0.5, 0.3333, 0.1704], ["Ga", 0.6667, 0.6667, 0.1704], ["Ga", 0.8333, 1.0, 0.1704], ["Ga", 0.6667, 0.1667, 0.1704], ["Ga", 0.8333, 0.5, 0.1704], ["Ga", 0.0, 0.8333, 0.1704], ["Ga", 1.0, 0.3333, 0.1704], ["N", 0.0, 0.5, 0.1843], ["N", 0.1667, 0.8333, 0.1843], ["N", 0.0, 0.0, 0.1843], ["N", 0.1667, 0.3333, 0.1843], ["N", 0.3333, 0.6667, 0.1843], ["N", 0.3333, 0.1667, 0.1843], ["N", 0.5, 0.5, 0.1843], ["N", 0.6667, 0.8333, 0.1843], ["N", 0.5, 0.0, 0.1843], ["N", 0.6667, 0.3333, 0.1843], ["N", 0.8333, 0.6667, 0.1843], ["N", 0.8333, 0.1667, 0.1843], ["Ga", 0.0, 0.5, 0.2271], ["Ga", 0.1667, 0.8333, 0.2271], ["Ga", 0.0, 0.0, 0.2271], ["Ga", 0.1667, 0.3333, 0.2271], ["Ga", 0.3333, 0.6667, 0.2271], ["Ga", 0.3333, 0.1667, 0.2271], ["Ga", 0.5, 0.5, 0.2271], ["Ga", 0.6667, 0.8333, 0.2271], ["Ga", 0.5, 0.0, 0.2271], ["Ga", 0.6667, 0.3333, 0.2271], ["Ga", 0.8333, 0.6667, 0.2271], ["Ga", 0.8333, 0.1667, 0.2271], ["N", 0.1667, 0.6667, 0.2411], ["N", 0.3333, 1.0, 0.2411], ["N", 0.1667, 0.1667, 0.2411], ["N", 0.3333, 0.5, 0.2411], ["N", 0.5, 0.8333, 0.2411], ["N", 0.5, 0.3333, 0.2411], ["N", 0.6667, 0.6667, 0.2411], ["N", 0.8333, 1.0, 0.2411], ["N", 0.6667, 0.1667, 0.2411], ["N", 0.8333, 0.5, 0.2411], ["N", 0.0, 0.8333, 0.2411], ["N", 1.0, 0.3333, 0.2411], ["H", 0.3333, 1.0, 0.2634], ["H", 0.1667, 0.1667, 0.2634], ["H", 0.3333, 0.5, 0.2634], ["H", 0.5, 0.8333, 0.2634], ["H", 0.6667, 0.6667, 0.2634], ["H", 0.6667, 0.1667, 0.2634], ["H", 0.8333, 0.5, 0.2634], ["H", 0.0, 0.8333, 0.2634], ["H", 1.0, 0.3333, 0.2634], ["O", 0.588, 0.8266, 0.8376], ["O", 0.3539, 0.1177, 0.7915], ["Y", 0.3305, 0.2997, 0.8071], ["Y", 0.6635, 0.0171, 0.6779], ["O", 0.4772, 0.058, 0.7259], ["Y", 0.0378, 0.6201, 0.7474], ["O", 0.5179, 0.5192, 0.9576], ["O", 0.5461, 0.5633, 0.8954], ["O", 0.8012, 0.7729, 0.7165], ["O", 0.2261, 0.8332, 0.7619], ["O", 0.487, 0.5572, 0.7143], ["Y", 0.6415, 0.6973, 0.6792], ["O", 0.3563, 0.7231, 0.8988], ["O", 0.9943, 0.4793, 0.6563], ["O", 0.7535, 0.0677, 0.7586], ["O", 0.1543, 0.3272, 0.9579], ["O", 0.6362, 0.3286, 0.6516], ["O", 0.5244, 0.5181, 0.6515], ["O", 0.5349, 0.0101, 0.9587], ["Y", 0.5234, 0.6509, 0.8087], ["O", 0.0426, 0.3434, 0.8552], ["O", 0.0885, 0.4862, 0.9087], ["O", 0.6629, 0.3391, 0.9584], ["O", 0.9404, 0.3767, 0.7373], ["O", 0.375, 0.9645, 0.843], ["Y", 0.4803, 0.1828, 0.6819], ["O", 0.0527, 0.9972, 0.8967], ["Y", 0.7117, 0.4709, 0.8097], ["Y", 0.0252, 0.1459, 0.8676], ["Y", 0.5167, 0.9109, 0.8718], ["O", 0.5218, 0.2919, 0.8346], ["O", 0.3431, 0.2224, 0.7122], ["O", 0.8598, 0.4376, 0.8378], ["Y", 0.4399, 0.8532, 0.7465], ["Y", 0.7067, 0.2437, 0.7414], ["O", 0.0061, 0.984, 0.6549], ["O", 0.3901, 0.6798, 0.7777], ["O", 0.913, 0.0839, 0.7124], ["Y", 0.9145, 0.8318, 0.802], ["Y", 0.1976, 0.168, 0.9303], ["O", 0.6624, 0.1206, 0.8406], ["O", 0.0082, 0.0246, 0.9587], ["Y", 0.7323, 0.7549, 0.8711], ["Y", 0.2866, 0.0515, 0.7442], ["O", 0.1621, 0.3446, 0.7122], ["Y", 0.34, 0.4301, 0.6754], ["Nb", 0.014, 0.4333, 0.8218], ["O", 0.6601, 0.8522, 0.6512], ["O", 0.1895, 0.6008, 0.8384], ["Y", 0.7635, 0.2757, 0.8765], ["Y", 0.9919, 0.8146, 0.6816], ["Y", 0.2457, 0.7805, 0.8082], ["Y", 0.507, 0.1628, 0.9323], ["Y", 0.1968, 0.6832, 0.9344], ["Y", 0.664, 0.5752, 0.7448], ["Y", 0.8003, 0.4645, 0.6798], ["Y", 0.0056, 0.2314, 0.7563], ["Y", 0.9666, 0.8362, 0.9358], ["O", 0.6192, 0.8688, 0.7163], ["Y", 0.686, 0.5161, 0.9305], ["O", 0.3395, 0.6657, 0.9606], ["Y", 0.1991, 0.9843, 0.8623], ["O", 0.0898, 0.8373, 0.8247], ["O", 0.3461, 0.1705, 0.9602], ["O", 0.0778, 0.5544, 0.7891], ["O", 0.7007, 0.7955, 0.773], ["O", 0.3226, 0.198, 0.6546], ["O", 0.8413, 0.6944, 0.9016], ["O", 0.2297, 0.3196, 0.8955], ["O", 0.8351, 0.661, 0.962], ["O", 0.2107, 0.1654, 0.8444], ["O", 0.7398, 0.2332, 0.6947], ["Nb", 0.7968, 0.9257, 0.7392], ["O", 0.7304, 0.6627, 0.8278], ["O", 0.8821, 0.9709, 0.8366], ["O", 0.6794, 0.4169, 0.7208], ["O", 0.4891, 0.0122, 0.6557], ["O", 0.8516, 0.6232, 0.7737], ["O", 0.9571, 0.0023, 0.7672], ["O", 0.66, 0.8639, 0.9], ["O", 0.9337, 0.2569, 0.8017], ["O", 0.8095, 0.6546, 0.6563], ["O", 0.3325, 0.6203, 0.6554], ["O", 0.1145, 0.9612, 0.7146], ["Y", 0.507, 0.6819, 0.9315], ["O", 0.8584, 0.211, 0.9625], ["Y", 0.741, 0.0225, 0.8084], ["Y", 0.1404, 0.1355, 0.6884], ["O", 0.9079, 0.207, 0.9068], ["O", 0.1499, 0.8306, 0.9559], ["O", 0.1603, 0.818, 0.6547], ["O", 0.2123, 0.3371, 0.7752], ["O", 0.2605, 0.6628, 0.7226], ["Y", 0.7232, 0.0259, 0.9349], ["Nb", 0.5072, 0.1231, 0.8129], ["Nb", 0.0139, 0.3438, 0.9383], ["O", 0.388, 0.4726, 0.8397], ["O", 0.6527, 0.2615, 0.7884], ["O", 0.5308, 0.4748, 0.7834], ["O", 0.6171, 0.0901, 0.9014], ["O", 0.5021, 0.97, 0.7918], ["O", 0.8414, 0.1518, 0.6515], ["Y", 0.3116, 0.5102, 0.7439], ["O", 0.6339, 0.3483, 0.8969], ["Y", 0.4379, 0.3453, 0.8754], ["O", 0.9941, 0.6358, 0.7022], ["Y", 0.9689, 0.2978, 0.6847], ["Y", 0.1881, 0.6657, 0.6775], ["Y", 0.253, 0.5128, 0.8737], ["O", 0.344, 0.1342, 0.8987], ["O", 0.6755, 0.8369, 0.9597], ["O", 0.1385, 0.3079, 0.6541], ["O", 0.0196, 0.4966, 0.9606]]}, "definitions": "The barrier for holes is the channel's valence edge less the insulator's, and that for electrons is the insulator's conduction edge less the channel's. By our own rule, the glass's valence edge passes over one filled level for every 20 anions, which in oxides usually puts it 0.2 to 0.7 eV under the highest, and with nitrogen can put it further. Its conduction edge passes over up to as many empty levels that are spread over fewer than ten atoms.", "run_times": ["r²SCAN and HSE06 on the channel's crystal (4 atoms): 11 s on 16 vCPUs (Intel Xeon).", "melt, quench and vibrations of the glass with PET-MAD, 6 runs (99 atoms): 1,892 to 1,961 s each on 4 vCPUs (AMD EPYC).", "r²SCAN relaxation of the glass in the DFT code, 6 runs (99 atoms): 139 to 394 s each on 16 vCPUs (AMD EPYC).", "levels of the glass in the DFT code, once with HSE06 and twice with dielectric-dependent PBE0, 6 runs (99 atoms): 186 to 513 s each on 16 vCPUs (AMD EPYC).", "melt and quench of the insulator on the channel with PET-MAD, 10 runs (281 atoms): 784 to 1,412 s each on 16 vCPUs (AMD EPYC, Intel Xeon).", "r²SCAN relaxation of the stack in the DFT code, 10 runs (371 atoms): 398 to 1,115 s each on 16 vCPUs (AMD EPYC, Intel Xeon)."]}